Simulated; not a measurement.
{"formula": "VPd2Pt6", "space_group": "C2/m", "property": "electric field gradients and quadrupole couplings", "method": {"name": "r²SCAN", "program": "dft", "known_error": "In our tests on 74 crystals, none a known magnet or with a U, 83 quadrupole couplings lay typically 10% from the measured ones, but small ones can be far off, and in four salts with nearly degenerate d orbitals Fe's Mössbauer splittings were mostly 1.6 to 3 times too large."}, "notes": ["Spin–orbit coupling is left out, which can move the gradients at and beside Pt. In our tests it moved some heavy elements' by next to nothing, and Bi's in Bi₂Se₃ by over half.", "The gradients are those of the magnetic state, whose order, uneven filling of the orbitals or slight distortion can give a site a gradient or an asymmetry that the structure's symmetry forbids.", "The remaining notes are on the crystal's structure and ground state.", "r²SCAN can give a metal moments that are too large, or that the real one lacks, and can choose the wrong order."], "caution": "Some of these results are doubtful; see the notes after them.", "structure": {"cell": {"a": 12.053, "b": 2.774, "c": 8.277, "beta": 103.13}, "sites": [["V", "2a", 0, 0, 0], ["Pd", "4i", 0.3395, 0, 0.7824], ["Pt", "4i", 0.0036, 0, 0.6765], ["Pt", "4i", 0.3341, 0, 0.4466], ["Pt", "4i", 0.3362, 0, 0.1055]], "relaxed_in": "r²SCAN", "starting_structure": "a calculated one from the Alexandria database"}, "values": {"sites": null}, "ground_state": {"method": "r²SCAN", "program": "dft", "energy_above_hull_meV_per_atom": 58, "magnetic_order": "antiferromagnetic"}, "notes_on_the_results": {"notes": ["The gradients are for atoms at rest. Vzz is the tensor's principal value of largest size, in 10²¹ V/m², and η its asymmetry. A site's number counts its element's sites in the structure's order. None is given as a value, since a gradient at Pt didn't settle.", "At Pt1, Vzz = +10.4 along c (along its bonds to Pt and V) and η = 0.28.", "The gradient at Pt2 didn't settle, since its Vzz of about −0.66 changes by 0.22 on a coarser mesh of k-points.", "At Pt3, Vzz = +8.70 at 46° to its shortest bond (to Pd) and η = 0.54.", "By Löwdin's projections, Pt1's d orbitals hold 8.96 electrons, and dxy + dx²−y² − (dxz + dyz)/2 − dz² is +0.03, with z along the axis of Vzz; Pt3's d orbitals hold 8.93 electrons, and dxy + dx²−y² − (dxz + dyz)/2 − dz² is −0.04, with z along the axis of Vzz. These counts move charge from anions to cations, so they compare only between sites with like neighbours, and to about 0.03 electron. A positive imbalance makes Vzz more positive, but uneven p orbitals, which aren't counted, often outweigh it.", "Vzz at other sites: V +3.09, Pd +4.95.", "At another element's site that isn't called unsure, a coarser mesh of k-points may change the gradient by up to a quarter, or by 0.04 × 10²¹ V/m² where it is small."]}, "run_times": {"this_property": ["r²SCAN single point with electric field gradients (18 atoms, 756 k-points, spin-polarised, 800 eV cutoff): 15 min on 32 vCPUs (Intel Xeon).", "r²SCAN single point with electric field gradients (18 atoms, 350 k-points, spin-polarised, 800 eV cutoff): 15 min on 16 vCPUs (Intel Xeon).", "r²SCAN single point (18 atoms, 350 k-points, spin-polarised): 5.8 min on 16 vCPUs (Intel Xeon).", "Together these used 14 vCPU-hours."]}}